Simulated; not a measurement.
{"series": "exchange with a surface group, as the reaction changes (crystal: InP; face: (001)-2×4 with mixed dimers; cover of the other sites: none; other atom's group: H; at a surface In atom)", "what_changes": "the reaction", "about": "These values are gathered from the members' own records, and the series may have further members that aren't given here. A pair of members is compared in the methods that have both. The methods disagree on it if two put it in opposite orders, each by more than any stated margin, and it's otherwise too close to tell if one is within that margin. Signs are counted likewise. A percentage is null where the mean size is within the margin. Agreement between methods doesn't show that they're right.", "quantities": [{"quantity": "the barrier from the lowest earlier minimum on the surface to the saddle, in eV"}, {"quantity": "the largest rise on the whole way from the reactants to the products, any desorption included, in eV"}, {"quantity": "the saddle's energy from the gas, in eV"}, {"quantity": "the adsorption energy, in eV", "methods_and_checks": ["Plane-wave PAW DFT on slabs in the DFT code, with no zero-point terms. A learned potential proposed the structures, r²SCAN+rVV10 converged them, and any other method is a single point on those. This sort of step hasn't been checked against measurements. Where 17 of our saddles' energies from the gas were set against experiments, mostly for small molecules on silicon and metals, r²SCAN+rVV10 was off by 0.38 eV on average (70% of their mean size), and too low in 16. On the same structures the error was 0.30 eV (55%) in rev-vdW-DF2, 0.28 eV (51%) in RPBE. RPBE has no dispersion term, so can put a state that dispersion binds, as it does a large adsorbed molecule, far too high. The methods' agreement is therefore also counted without it."], "members": [{"member": "AsH₂C(CH₃)₃(g) + CH₃* → AsHC(CH₃)₃* + CH₄(g)", "note": "Its own record lists a doubt.", "r²SCAN+rVV10": -0.88, "HSE06-D3(BJ)": -1.09, "rev-vdW-DF2": -0.72, "RPBE": 0.07}, {"member": "AsH₃(g) + CH₃* → AsH₂* + CH₄(g)", "r²SCAN+rVV10": -0.28, "HSE06-D3(BJ)": -0.42, "rev-vdW-DF2": -0.23, "RPBE": 0.16}, {"member": "AsH₃(g) + Cl* → AsH₂* + HCl(g)", "note": "Its own record lists a doubt.", "r²SCAN+rVV10": -0.51, "HSE06-D3(BJ)": -0.66, "rev-vdW-DF2": -0.41, "RPBE": 0.02, "ωB97M-V": -0.52}, {"member": "H₂(g) + CH₃* → H* + CH₄(g)", "r²SCAN+rVV10": -0.05, "HSE06-D3(BJ)": -0.08, "rev-vdW-DF2": -0.05, "RPBE": 0.02, "ωB97M-V": -0.07}, {"member": "H₂(g) + Cl* → H* + HCl(g)", "r²SCAN+rVV10": -0.07, "HSE06-D3(BJ)": -0.09, "rev-vdW-DF2": -0.06, "RPBE": 0.03, "ωB97M-V": -0.09}], "agreement": {"margin": 0.03, "all methods but RPBE": {"on_each_member's_sign": {"agree": 5, "disagree": 0}, "on_each_pair's_order": {"agree": 9, "disagree": 0, "too_close_to_tell": 1}}, "all methods": {"on_each_member's_sign": {"agree": 0, "disagree": 2, "too_close_to_tell": 3}, "on_each_pair's_order": {"agree": 2, "disagree": 5, "too_close_to_tell": 3}}, "HSE06-D3(BJ) against r²SCAN+rVV10": {"on_each_member's_sign": {"agree": 5, "disagree": 0}, "on_each_pair's_order": {"agree": 9, "disagree": 0, "too_close_to_tell": 1}, "mean_difference": -0.11, "mean_absolute_difference_as_percent_of_the_mean_size": 30.7, "mean_absolute_difference_in_changes_between_members_as_percent_of_their_mean_size": 23.8}, "rev-vdW-DF2 against r²SCAN+rVV10": {"on_each_member's_sign": {"agree": 5, "disagree": 0}, "on_each_pair's_order": {"agree": 9, "disagree": 0, "too_close_to_tell": 1}, "mean_difference": 0.064, "mean_absolute_difference_as_percent_of_the_mean_size": 17.9, "mean_absolute_difference_in_changes_between_members_as_percent_of_their_mean_size": 19.5}, "ωB97M-V against r²SCAN+rVV10": {"on_each_member's_sign": {"agree": 3, "disagree": 0}, "on_each_pair's_order": {"agree": 2, "disagree": 0, "too_close_to_tell": 1}, "mean_difference": -0.0167, "mean_absolute_difference_as_percent_of_the_mean_size": 7.9, "mean_absolute_difference_in_changes_between_members_as_percent_of_their_mean_size": 2.2}, "RPBE against r²SCAN+rVV10": {"on_each_member's_sign": {"agree": 0, "disagree": 2, "too_close_to_tell": 3}, "on_each_pair's_order": {"agree": 2, "disagree": 5, "too_close_to_tell": 3}, "mean_difference": 0.418, "mean_absolute_difference_as_percent_of_the_mean_size": 116.8, "mean_absolute_difference_in_changes_between_members_as_percent_of_their_mean_size": 104.3}}}, {"quantity": "the reaction energy, in eV", "methods_and_checks": ["Plane-wave PAW DFT on slabs in the DFT code, with no zero-point terms. A learned potential proposed the structures, r²SCAN+rVV10 converged them, and any other method is a single point on those. This sort of step hasn't been checked against measurements. Where 17 of our saddles' energies from the gas were set against experiments, mostly for small molecules on silicon and metals, r²SCAN+rVV10 was off by 0.38 eV on average (70% of their mean size), and too low in 16. On the same structures the error was 0.30 eV (55%) in rev-vdW-DF2, 0.28 eV (51%) in RPBE. RPBE has no dispersion term, so can put a state that dispersion binds, as it does a large adsorbed molecule, far too high. The methods' agreement is therefore also counted without it."], "members": [{"member": "AsH₂C(CH₃)₃(g) + CH₃* → AsHC(CH₃)₃* + CH₄(g)", "note": "Its own record lists a doubt.", "r²SCAN+rVV10": -1.27, "HSE06-D3(BJ)": -1.51, "rev-vdW-DF2": -1.18, "RPBE": -0.49}, {"member": "AsH₃(g) + CH₃* → AsH₂* + CH₄(g)", "note": "In HSE06-D3(BJ) another of its products lies lower.", "r²SCAN+rVV10": -1.16, "HSE06-D3(BJ)": -1.23, "rev-vdW-DF2": -1.12, "RPBE": -1.1}, {"member": "AsH₃(g) + Cl* → AsH₂* + HCl(g)", "note": "Its own record lists a doubt.", "r²SCAN+rVV10": 0.54, "HSE06-D3(BJ)": 0.44, "rev-vdW-DF2": 0.48, "RPBE": 0.5, "ωB97M-V": 0.54}, {"member": "H₂(g) + CH₃* → H* + CH₄(g)", "r²SCAN+rVV10": -0.46, "HSE06-D3(BJ)": -0.49, "rev-vdW-DF2": -0.41, "RPBE": -0.51, "ωB97M-V": -0.49}, {"member": "H₂(g) + Cl* → H* + HCl(g)", "r²SCAN+rVV10": 1.24, "HSE06-D3(BJ)": 1.19, "rev-vdW-DF2": 1.19, "RPBE": 1.1, "ωB97M-V": 1.15}], "agreement": {"margin": 0.03, "all methods but RPBE": {"on_each_member's_sign": {"agree": 5, "disagree": 0}, "on_each_pair's_order": {"agree": 10, "disagree": 0}}, "all methods": {"on_each_member's_sign": {"agree": 5, "disagree": 0}, "on_each_pair's_order": {"agree": 8, "disagree": 1, "too_close_to_tell": 1}}, "HSE06-D3(BJ) against r²SCAN+rVV10": {"on_each_member's_sign": {"agree": 5, "disagree": 0}, "on_each_pair's_order": {"agree": 10, "disagree": 0}, "mean_difference": -0.098, "mean_absolute_difference_as_percent_of_the_mean_size": 10.5, "mean_absolute_difference_in_changes_between_members_as_percent_of_their_mean_size": 7.0}, "rev-vdW-DF2 against r²SCAN+rVV10": {"on_each_member's_sign": {"agree": 5, "disagree": 0}, "on_each_pair's_order": {"agree": 10, "disagree": 0}, "mean_difference": 0.014, "mean_absolute_difference_as_percent_of_the_mean_size": 6.2, "mean_absolute_difference_in_changes_between_members_as_percent_of_their_mean_size": 6.0}, "ωB97M-V against r²SCAN+rVV10": {"on_each_member's_sign": {"agree": 3, "disagree": 0}, "on_each_pair's_order": {"agree": 3, "disagree": 0}, "mean_difference": -0.04, "mean_absolute_difference_as_percent_of_the_mean_size": 5.4, "mean_absolute_difference_in_changes_between_members_as_percent_of_their_mean_size": 5.3}, "RPBE against r²SCAN+rVV10": {"on_each_member's_sign": {"agree": 5, "disagree": 0}, "on_each_pair's_order": {"agree": 8, "disagree": 1, "too_close_to_tell": 1}, "mean_difference": 0.122, "mean_absolute_difference_as_percent_of_the_mean_size": 22.9, "mean_absolute_difference_in_changes_between_members_as_percent_of_their_mean_size": 29.0}}}]}